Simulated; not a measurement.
{"formula": "Ca8As5Cl", "space_group": "I-4", "property": "relaxed structure and formation energy", "method": {"name": "r²SCAN+rVV10", "program": "dft"}, "notes": ["A learned potential took the relaxation's first steps, and DFT finished it. No distortion of lower symmetry was looked for, except any that an order of spins or orbitals brings, so the crystal may be unstable against one.", "The hull is built from a list of measured and predicted phases of these elements, in the same method. Most of those were relaxed by a learned potential and then loosely by DFT, which in a few left the potential's cell as it was.", "A label such as Ca1 counts that element's sites, in the structure's order.", "The formation energy is relative to fcc Ca, grey As and Cl₂ molecules.", "Our list of phases has no other structure of this formula, so none was compared.", "The gap in r²SCAN+rVV10 is typically 20 to 30% too narrow, by our tests."], "structure": {"cell": {"a": 8.877, "c": 8.912}, "sites": [["Ca", "8g", 0.0695, 0.1732, 0.304], ["Ca", "8g", 0.0733, 0.3118, 0.9294], ["As", "2a", 0, 0, 0], ["As", "8g", 0.1327, 0.2496, 0.6174], ["Cl", "2c", 0, 0.5, 0.25]], "relaxed_in": "r²SCAN+rVV10", "before_relaxation": {"source": "a calculated one from the Alexandria database", "space_group": "I-4", "cell": {"a": 8.97, "c": 9.008}, "sites": [["Ca", "8g", 0.0683, 0.1743, 0.3049], ["Ca", "8g", 0.0725, 0.3104, 0.9275], ["As", "2a", 0, 0, 0], ["As", "8g", 0.1329, 0.2495, 0.617], ["Cl", "2c", 0, 0.5, 0.25]]}}, "values": {"formation_energy_eV_per_atom": -1.563, "energy_above_hull_meV_per_atom": 0, "cohesive_energy_eV_per_atom": 4.02, "band_gap_eV": 1.75, "gap_is_direct": true, "least_direct_gap_eV": 1.75, "density_g_per_cm3": 3.46, "volume_Å3_per_atom": 25.08, "magnetic_order": "none", "dimensions_of_bonding": 3, "is_polar": false, "nearest_neighbours_Å": {"Ca–As": 2.88, "Ca–Cl": 3.0}, "neighbours": {"Ca1": "5 As at 2.93 to 3.23 Å and 1 Cl at 3.00 Å [CaAs₅Cl octahedron, uneven bonds, angles 80 to 109°]", "Ca2": "5 As at 2.88 to 3.28 Å, 1 Ca at 3.36 Å and 1 Cl at 3.37 Å [CaAs₅Cl octahedron, uneven bonds, angles 77 to 109°]", "As1": "8 Ca (4 at 2.91 and 4 at 3.18 Å)", "As2": "8 Ca at 2.88 to 3.28 Å", "Cl": "8 Ca (4 at 3.00 and 4 at 3.37 Å)"}, "shortest_distances_of_other_pairs_Å": {"Ca–Ca": 3.31}, "lowest_mixture_of_other_formulas": [{"formula": "Ca3As2", "space_group": "Pnma", "share_of_atoms": 0.714, "formation_energy_eV_per_atom": -1.382, "structure_is_from": "our own calculations"}, {"formula": "Ca2AsCl", "space_group": "I4_1/amd", "share_of_atoms": 0.286, "formation_energy_eV_per_atom": -1.984, "structure_is_from": "our own calculations"}], "energy_above_that_mixture_meV_per_atom": -9}, "notes_on_the_results": {"notes": ["Through its 5 As and 1 Cl, each Ca shares faces with 5 Ca, edges with 6 Ca, and corners with 15 Ca (Ca–As/Cl–Ca 127 to 162°).", "The relaxed crystal is itself among the listed phases, one from Alexandria.", "No moments survive from a start with parallel spins.", "The band gap is direct, at Γ."], "on_the_method": {"known_error": "On compounds with a large volume per atom in our tests, it missed measured formation enthalpies by 0.06 eV per atom and volumes by 1.7% on average. Its competing phases and elements may have used any of our builds. Put on one zero, their energies agreed within 0.13 meV per atom in nine of ten, but about one magnetic run in fifty ended in another state."}}, "run_times": {"relaxation_and_ground_state": ["The learned potential PET-MAD, first guess at the structure, which DFT may not use (14 atoms): 17 s on 4 vCPUs (Intel Xeon).", "r²SCAN+rVV10 single point, 2 runs (14 atoms): 22 s (108 k-points) and 25 s (3×3×3 k-mesh, spin-polarised) on 4 vCPUs (Intel Xeon 6975P-C).", "r²SCAN+rVV10 relaxation (14 atoms, 3×3×3 k-mesh, 5 steps): 13 s on 4 vCPUs (AMD EPYC 9R45).", "r²SCAN+rVV10 single point with band energies, 2 runs (14 atoms, 3×3×3 k-mesh): 10 s (bands at 3 k-points) and 39 s (bands at 44 k-points) on 4 vCPUs (Intel Xeon 6975P-C).", "Together these used 8.4 vCPU-minutes."]}}